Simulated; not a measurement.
{"formula": "CoGa3", "space_group": "P4_2/mnm", "property": "relaxed structure and ground state", "method": {"name": "LDA", "program": "dft", "in_general": "The crystal is relaxed with density functional theory in a plane-wave PAW code, using LDA, the local density approximation, with spin. DFT starts from a learned potential's guess (PET-MAD or PET-OMat) where that lies near the starting structure, and from the starting structure too where the guess goes far. A few collinear magnetic orders are tried wherever a moment survives, and the relaxation keeps the starting symmetry unless such an order lowers it. All this is at 0 K, for perfectly ordered crystals, without zero-point energy, spin–orbit coupling, a Hubbard U or long-range dispersion forces.", "caveats": ["Its PAW files were made for PBE, and in tests two programs' LDA formation energies typically differed by 0.01 eV per atom, and by 0.02 in oxides."]}, "values": {"volume_Å3_per_atom": 14.65, "density_g_per_cm3": 7.6, "formation_energy_eV_per_atom": -0.322, "band_gap_eV": 0.0, "magnetic_order": "none"}, "structure": {"cell": {"a": 6.102, "c": 6.294}, "sites": [["Co", "4f", 0.1542, 0.1542, 0], ["Ga", "4c", 0, 0.5, 0], ["Ga", "8j", 0.3483, 0.3483, 0.2556]], "relaxed_in": "LDA", "starting_structure": "a measured one from the Crystallography Open Database", "before_relaxation": {"space_group": "P4_2/mnm", "cell": {"a": 6.23, "c": 6.431}, "sites": [["Co", "4f", 0.1538, 0.1538, 0], ["Ga", "4c", 0, 0.5, 0], ["Ga", "8j", 0.348, 0.348, 0.2546]]}}, "measured": ["Measured at an unlisted temperature: a = 6.230 Å and c = 6.431 Å (Journal of Solid State Chemistry 164, 100, 2002; COD 1536084). The relaxed volume is 6.1% smaller. In the measured cell, the relaxed fractional coordinates put every atom within 0.01 Å of its measured place."], "notes_on_the_results": {"notes": ["Relaxed CoGa₃: space group P4_2/mnm, 16 atoms in the primitive cell, 14.65 Å³ per atom, 7.60 g/cm³", "Neighbours: Co has 8 Ga (2 at 2.31, 2 at 2.32 and 4 at 2.42 Å) and 1 Co at 2.66 Å. Ga1 has 2 Co at 2.31 Å (180° apart) and 8 Ga (4 at 2.78 and 4 at 2.82 Å). Ga2 has 3 Co (1 at 2.32 and 2 at 2.42 Å) and 5 Ga (1 at 2.62, 2 at 2.78 and 2 at 2.82 Å).", "Formation energy: −0.322 eV per atom, from ferromagnetic hcp Co (space group P6_3/mmc) and α-Ga (space group Cmce).", "Magnetism: no moments. No lower state came from starting with parallel or opposed spins.", "Band gap (LDA): none, so it is a metal. Its electrons could fill whole bands, but these overlap the next by at least 0.71 eV. The density of states at the Fermi level, averaged over about 0.1 eV, is 0.20 per eV per atom."]}, "run_times": {"this_calculation": ["LDA single point, 9 runs: from 11 s to 37 s (both of those: 16 atoms, 128 k-points, spin-polarised, light settings) on 4 vCPUs (AMD EPYC), summing to 3.1 min.", "LDA single point (32 atoms, 64 k-points, spin-polarised, light settings): 10 s on 16 vCPUs (AMD EPYC).", "LDA relaxation (16 atoms, 150 k-points, 6 steps): 33 s on 4 vCPUs (AMD EPYC).", "LDA single point with band energies, 2 runs (16 atoms, 200 k-points): 7 s (bands at 100 k-points) and 13 s (bands at 310 k-points) on 16 vCPUs (AMD EPYC).", "LDA single point with band energies (16 atoms, 200 k-points, bands at 21 k-points): 14 s on 4 vCPUs (AMD EPYC).", "Together these used 24 vCPU-minutes."]}}